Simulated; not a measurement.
{"reaction": "Zr(NMe2)3(NiPr2) → Zr(NHiPr)(NMe2)3 + propene", "what": "Loss of an alkene from NiPr2 in (diisopropylamido)tris(dimethylamido)zirconium, in the gas", "ligands": {"NMe2": "dimethylamido", "NiPr2": "diisopropylamido", "NHiPr": "isopropylamido"}, "about": "Each species is calculated as one uncharged molecule in vacuum, in its lowest form found, whatever its form in a real solid, liquid or vapour. Molecules are chosen to fill series, and some have never been made.", "series": ["Loss of an alkene from NiPr2 in M(NMe2)3(NiPr2), in the gas", "Loss of an alkene from X in Zr(NMe2)3X, in the gas", "Loss of an alkene from NiPr2 in Zr(NiPr2)Z3, in the gas"], "method": {"program": "The DFT code, in Gaussian basis sets, with all electrons and scalar relativity (X2C).", "structures": "Shapes, conformers and spins were searched with the learned potential OrbMol-v2. The lowest few of each spin were then relaxed in PBE0-D3(BJ), which also gave the harmonic vibrations. That used x2c-TZVPPall on C and H, and the energies' basis on other atoms.", "energies": "Single points on those structures, each with a search for lower electronic states, in x2c-TZVPPall (quadruple zeta from K on) with added diffuse functions, and with no counterpoise correction. Open shells are unrestricted, and so is a singlet where that lowers it. Each species has the spin that is lowest in ωB97M-V, which is the main method. ωB97M(2) is a double hybrid.", "thermal_terms": "An ideal gas at 1 bar, of rigid rotors with PBE0-D3(BJ)'s unscaled harmonic vibrations. The entropy of modes under about 100 cm⁻¹ is damped by Grimme's formula. Only one conformer counts, so entropies and free energies of floppy molecules are rough. All the methods share these terms, and the spin–orbit shift.", "charges_and_bond_orders": "Intrinsic charges and spin populations come from the DFT code's own form of intrinsic atomic orbitals, and bond orders are Wiberg–Mayer indices in similar orbitals.", "spin_orbit_coupling": "Its shift is that of self-consistent two-component PBE0, in a triple-zeta basis with spin–orbit core potentials on heavy atoms. A light degenerate radical has its first-order lowering instead, and a free F, Cl or Br atom has its hydride's shift plus that lowering (an atom's from the DFT code's built-in PBE atom)."}, "check_against_measurements": "This kind of step is unchecked, as the check had no such case. On 16 measured enthalpies of reductive elimination (of H2, CH4, SiH4 or a halogen, mostly from groups 13 and 14), ωB97M-V is off by a mean of 11 kJ/mol (3.7%), and passes the marks that were set beforehand.", "check_of_the_search": "Of 139 random reactions that were searched again, with 2.5 times the effort and other random starts, 0 of 263 species and 2 of 32 saddles came out over 4 kJ/mol lower. The largest fall in a barrier was 41 kJ/mol (13%). The reaction enthalpies moved by a mean of 0.1 kJ/mol (0.04%). That leaves out 1 whose repeat hadn't ended.", "products_less_reactants": {"enthalpy_at_298_K_kJ_per_mol": {"ωB97M-V": 73.8, "PBE0-D3(BJ)": 82.7, "r²SCAN-D4": 73.7, "ωB97M(2)": 77.7}, "agreement": "The 4 values agree on its sign. They span 9 kJ/mol, or 12% of ωB97M-V's.", "its_parts_kJ_per_mol": {"ωB97M-V electronic energy": 83.8, "spin–orbit shift": 0.0, "PBE0-D3(BJ) zero-point energy": -12.8, "heating to 298 K": 2.7}, "PBE0-D3(BJ)_entropy_at_298_K_J_per_mol_K": 198, "ωB97M-V_Gibbs_energy_at_1_bar_kJ_per_mol": {"298 K": 15, "500 K": -26, "700 K": -66}, "D3(BJ)_dispersion's_part_of_PBE0's_value_kJ_per_mol": 28.4}, "barrier": {"path": "One step, in the reactant's spin, in which a hydrogen moves from the alkyl group's second carbon to the ligand's donor atom, whose bond to that group breaks. No other mechanism was searched, and one may be faster.", "search": "It's the lowest found in 48 tries with the learned potential OrbMol-v2, refined in PBE0-D3(BJ). Only the potential's own saddle, which lies close by, was followed downhill to both sides.", "check_against_measurements": "This kind of step is unchecked, as the check had no such case. A check on 9 measured activation energies (of β-hydride elimination from alkyls of B, Al and Ga, and of the decay of SiH4, Si2H6 and GeH4) missed its marks, as only 5 gave a saddle in PBE0. With ωB97M-V added for such saddles, 9 of the same cases give one, and ωB97M-V is off by a mean of 10 kJ/mol (6.3%), and most on Si2H6, whose saddle lies under its products. Its changes between like molecules are 83% off, and too few are clear for a verdict.", "from_the_separate_reactants_to_the_saddle_without_tunnelling": {"enthalpy_at_298_K_kJ_per_mol": {"ωB97M-V": 275.9, "PBE0-D3(BJ)": 267.6, "r²SCAN-D4": 264.9, "ωB97M(2)": 277.4}, "agreement": "The 4 values agree on its sign. They span 12 kJ/mol, or 5% of ωB97M-V's.", "its_parts_kJ_per_mol": {"ωB97M-V electronic energy": 291.8, "spin–orbit shift": 0.0, "PBE0-D3(BJ) zero-point energy": -14.6, "heating to 298 K": -1.4}, "PBE0-D3(BJ)_entropy_at_298_K_J_per_mol_K": -12, "ωB97M-V_Gibbs_energy_at_1_bar_kJ_per_mol": {"298 K": 279, "500 K": 281, "700 K": 282}, "D3(BJ)_dispersion's_part_of_PBE0's_value_kJ_per_mol": -5.5}, "saddle_in_PBE0-D3(BJ)": {"imaginary_wavenumber_cm⁻¹": 1164, "breaking": [{"bond": "C–H", "length_Å": 1.631, "order": 0.34}, {"bond": "N–C", "length_Å": 1.526, "order": 0.9}], "forming": [{"bond": "N–H", "length_Å": 1.176, "order": 0.53}], "moving_hydrogen's_intrinsic_charge_e": 0.26, "centre's_intrinsic_charge_e": 1.38, "atoms_Å": "Zr 0.000 0.000 0.000; C -2.370 -0.426 1.638; N -0.931 -0.395 1.765; C -0.485 -0.715 3.093; H -2.677 -0.221 0.604; H -2.857 0.324 2.277; H -2.783 -1.409 1.903; H -0.808 -1.721 3.398; H -0.881 -0.008 3.836; H 0.604 -0.682 3.155; C -0.813 -1.282 -2.694; N -0.686 -1.455 -1.269; C -1.179 -2.743 -0.850; H -0.243 -2.042 -3.249; H -0.445 -0.303 -3.009; H -1.860 -1.360 -3.022; H -2.226 -2.894 -1.152; H -0.597 -3.566 -1.291; H -1.129 -2.847 0.236; C 0.116 2.224 -1.976; N -0.599 1.756 -0.815; C -1.652 2.650 -0.415; H -0.537 2.287 -2.859; H 0.557 3.215 -1.808; H 0.953 1.560 -2.222; H -2.173 2.269 0.466; H -2.395 2.786 -1.213; H -1.258 3.644 -0.162; C 2.270 -2.527 0.707; C 2.897 -1.430 -0.141; C 2.947 -1.844 -1.601; N 2.174 -0.156 -0.047; C 2.440 0.794 1.118; C 3.486 0.343 2.115; C 2.857 2.015 0.331; H 2.151 -2.225 1.748; H 1.287 -2.798 0.313; H 2.890 -3.426 0.689; H 3.925 -1.263 0.199; H 1.935 -2.004 -1.982; H 3.429 -1.076 -2.205; H 3.506 -2.775 -1.714; H 1.483 0.890 1.694; H 3.515 1.065 2.931; H 3.297 -0.642 2.543; H 4.470 0.340 1.643; H 2.721 0.706 -0.632; H 2.003 2.629 0.028; H 3.589 2.644 0.842"}}, "rates": {"method": "Transition-state theory for this one path, with no tunnelling or recrossing. It's capped where the step or its reverse would outrun the collisions of hard spheres 5 Å across. It's the forward rate alone, in the high-pressure limit, so a small molecule at a reactor's pressure can be far slower, and a surface far faster. The rates aren't checked against measurements, and an error of 10 kJ/mol changes one 8-fold at 300 °C. The methods share their entropies, whose error can be tenfold too, and isn't in the spread.", "200 °C": {"log10_of_the_rate_per_s": {"ωB97M-V": -18.0, "PBE0-D3(BJ)": -17.1, "r²SCAN-D4": -16.8, "ωB97M(2)": -18.1}, "spread_across_methods_in_powers_of_ten": 1.4, "in_ωB97M-V": {"set_by": "the saddle", "ΔH_kJ_per_mol": 276, "log10_of_the_prefactor_of_exp(−ΔH/RT)_per_s": 12.5}}, "300 °C": {"log10_of_the_rate_per_s": {"ωB97M-V": -12.5, "PBE0-D3(BJ)": -11.8, "r²SCAN-D4": -11.5, "ωB97M(2)": -12.7}, "spread_across_methods_in_powers_of_ten": 1.1, "in_ωB97M-V": {"set_by": "the saddle", "ΔH_kJ_per_mol": 276, "log10_of_the_prefactor_of_exp(−ΔH/RT)_per_s": 12.6}}, "400 °C": {"log10_of_the_rate_per_s": {"ωB97M-V": -8.7, "PBE0-D3(BJ)": -8.1, "r²SCAN-D4": -7.8, "ωB97M(2)": -8.8}, "spread_across_methods_in_powers_of_ten": 1.0, "in_ωB97M-V": {"set_by": "the saddle", "ΔH_kJ_per_mol": 275, "log10_of_the_prefactor_of_exp(−ΔH/RT)_per_s": 12.7}}}, "species": [{"species": "Zr(NMe2)3(NiPr2)", "name": "(diisopropylamido)tris(dimethylamido)zirconium", "formula": "C12H32N4Zr", "spin": "singlet", "starts_relaxed": {"by the learned potential": 48, "by DFT, until clearly higher": 2}, "in_PBE0-D3(BJ)": {"bonds_to_the_centre": [{"ligand": "NMe2", "count": 3, "distances_Å": {"Zr–N": 2.054}, "bond_order": 0.94, "relaxed_force_constant_N_per_m": 265, "ligand's_intrinsic_charge_e": -0.35}, {"ligand": "NiPr2", "count": 1, "distances_Å": {"Zr–N": 2.047}, "bond_order": 0.96, "relaxed_force_constant_N_per_m": 277, "ligand's_intrinsic_charge_e": -0.31}], "angles_degrees": {"N–Zr–N": [108, 110, 113]}, "centre's_charge_e": {"intrinsic": 1.36, "Bader": 2.38}, "dipole_moment_D": 0.5, "highest_filled_level_eV": -5.56, "orbital_gap_eV": 5.28, "zero_point_energy_kJ_per_mol": 1149.2, "entropy_at_298_K_J_per_mol_K": 715, "strongest_harmonic_infrared_bands_[cm⁻¹,km/mol]": [[984, 341], [1215, 155], [2956, 428], [2962, 350], [2988, 233]], "atoms_Å": "Zr 0.000 0.000 0.000; C -2.446 -0.220 1.603; N -1.022 -0.064 1.780; C -0.650 -0.008 3.165; H -2.707 -0.278 0.538; H -3.011 0.624 2.027; H -2.825 -1.139 2.073; H -0.929 -0.926 3.704; H -1.140 0.829 3.685; H 0.428 0.123 3.273; C -0.792 -1.464 -2.657; N -0.633 -1.520 -1.228; C -1.071 -2.779 -0.682; H -0.199 -2.240 -3.164; H -0.472 -0.495 -3.047; H -1.839 -1.611 -2.960; H -2.129 -2.982 -0.908; H -0.488 -3.623 -1.082; H -0.959 -2.794 0.406; C 0.384 2.221 -2.089; N -0.393 1.779 -0.961; C -1.425 2.722 -0.618; H -0.234 2.339 -2.992; H 0.870 3.192 -1.903; H 1.175 1.503 -2.326; H -2.002 2.374 0.242; H -2.128 2.880 -1.450; H -1.010 3.708 -0.358; C 2.808 -2.499 0.025; C 3.038 -1.045 -0.368; C 3.078 -0.901 -1.884; N 2.026 -0.182 0.220; C 2.491 0.867 1.116; C 3.188 0.325 2.361; C 3.351 1.917 0.420; H 2.809 -2.610 1.110; H 1.839 -2.834 -0.352; H 3.579 -3.152 -0.393; H 4.023 -0.750 0.016; H 2.116 -1.195 -2.312; H 3.280 0.133 -2.170; H 3.850 -1.537 -2.324; H 1.586 1.398 1.472; H 3.415 1.129 3.064; H 2.564 -0.414 2.865; H 4.132 -0.158 2.098; H 2.811 2.359 -0.418; H 3.633 2.715 1.111; H 4.272 1.471 0.037"}}, {"species": "Zr(NHiPr)(NMe2)3", "name": "tris(dimethylamido)(isopropylamido)zirconium", "formula": "C9H26N4Zr", "spin": "singlet", "starts_relaxed": {"by the learned potential": 48, "by DFT, until clearly higher": 2}, "in_PBE0-D3(BJ)": {"bonds_to_the_centre": [{"ligand": "NHiPr", "count": 1, "distances_Å": {"Zr–N": 2.057}, "bond_order": 0.99, "relaxed_force_constant_N_per_m": 267, "ligand's_intrinsic_charge_e": -0.35}, {"ligand": "NMe2", "count": 2, "distances_Å": {"Zr–N": 2.041}, "bond_order": 0.97, "relaxed_force_constant_N_per_m": 280, "ligand's_intrinsic_charge_e": -0.33}, {"ligand": "NMe2", "count": 1, "distances_Å": {"Zr–N": 2.064}, "bond_order": 0.9, "relaxed_force_constant_N_per_m": 264, "ligand's_intrinsic_charge_e": -0.37}], "angles_degrees": {"N–Zr–N": [107, 108, 109, 111, 112]}, "centre's_charge_e": {"intrinsic": 1.39, "Bader": 2.4}, "dipole_moment_D": 0.37, "highest_filled_level_eV": -5.68, "orbital_gap_eV": 5.36, "zero_point_energy_kJ_per_mol": 927.1, "entropy_at_298_K_J_per_mol_K": 648, "strongest_harmonic_infrared_bands_[cm⁻¹,km/mol]": [[982, 361], [1287, 212], [2958, 447], [2965, 364], [2996, 196]], "atoms_Å": "Zr 0.000 0.000 0.000; C -2.469 0.916 2.211; C -2.260 -0.587 2.256; C -1.779 -1.023 3.634; N -1.338 -0.989 1.211; H -2.834 1.231 1.230; H -3.195 1.235 2.960; H -1.526 1.434 2.409; H -3.236 -1.063 2.076; H -1.625 -2.104 3.669; H -0.827 -0.539 3.866; H -2.501 -0.759 4.412; H -1.276 -2.001 1.173; C -0.167 1.428 -2.564; N -0.983 0.646 -1.668; C -2.343 0.521 -2.116; H -0.094 0.973 -3.563; H -0.556 2.449 -2.694; H 0.857 1.526 -2.179; H -2.405 0.030 -3.098; H -2.922 -0.074 -1.407; H -2.832 1.502 -2.217; C 0.253 2.973 0.807; N 0.813 1.653 0.931; C 1.996 1.650 1.751; H 0.972 3.684 0.371; H -0.054 3.384 1.781; H -0.631 2.964 0.164; H 2.422 0.646 1.827; H 1.788 1.998 2.774; H 2.781 2.305 1.342; C 1.928 -1.781 -1.783; N 1.451 -1.357 -0.494; C 2.154 -1.993 0.592; H 1.813 -2.866 -1.924; H 2.995 -1.550 -1.922; H 1.372 -1.285 -2.581; H 1.744 -1.683 1.560; H 2.069 -3.089 0.548; H 3.226 -1.747 0.596"}}, {"species": "propene", "name": "propene", "formula": "C3H6", "smiles": "C=CC", "spin": "singlet"}], "run_times": ["search over shapes, conformers and spins, with the learned potential OrbMol-v2, 3 runs (9 to 49 atoms): 18 to 1,137 s each on 4 vCPUs (AMD EPYC).", "PBE0-D3(BJ) relaxations and vibrations, in the DFT code (49 atoms): 851 s on 32 vCPUs (AMD EPYC).", "single points in four functionals, with PBE0's charges and bond orders, in the DFT code, 2 runs (49 atoms): 351 to 425 s each on 32 vCPUs (AMD EPYC, Intel Xeon).", "PBE0-D3(BJ) relaxations and vibrations, in the DFT code (40 atoms): 1,012 s on 16 vCPUs (AMD EPYC).", "single points in four functionals, with PBE0's charges and bond orders, in the DFT code (40 atoms): 545 s on 16 vCPUs (Intel Xeon).", "PBE0-D3(BJ) relaxations and vibrations, in the DFT code (9 atoms): 12 s on 4 vCPUs (AMD EPYC).", "single points in four functionals, with PBE0's charges and bond orders, in the DFT code (9 atoms): 27 s on 4 vCPUs (AMD EPYC).", "PBE0 single points without and with spin–orbit coupling, in the DFT code, 3 runs (40 to 49 atoms): 42 to 66 s each on 16 vCPUs (AMD EPYC, Intel Xeon).", "PBE0 single points without and with spin–orbit coupling, in the DFT code (9 atoms): 4 s on 4 vCPUs (AMD EPYC).", "search for the saddle point, with the learned potential OrbMol-v2 (49 atoms): 3,270 s on 4 vCPUs (AMD EPYC).", "PBE0-D3(BJ) saddle search and vibrations, in the DFT code (49 atoms): 624 s on 32 vCPUs (Intel Xeon)."]}